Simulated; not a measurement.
{"formula": "LaTc2Al2B", "space_group": "P4/mmm", "property": "relaxed structure and formation energy", "method": {"name": "r²SCAN", "program": "dft", "known_error": "On alloys and other crystals with few anions or none in our tests, it missed measured formation enthalpies by 0.05 eV per atom and volumes by 1.5% on average. Its competing phases and elements may have used any of our builds. Put on one zero, their energies agreed within 0.13 meV per atom in nine of ten, but about one magnetic run in fifty ended in another state."}, "notes": ["A learned potential took the relaxation's first steps, and DFT finished it. No distortion of lower symmetry was looked for, except any that an order of spins or orbitals brings, so the crystal may be unstable against one.", "The hull is built from a list of measured and predicted phases of these elements, in the same method. Most of those were relaxed by a learned potential and then loosely by DFT, which in a few left the potential's cell as it was.", "In our tests the cohesive energies of 22 transition metals missed by 0.4 eV per atom on average, and a compound carries its elements' errors in proportion.", "The density takes Tc's mass number as 98.", "The states at the Fermi level are averaged over about 0.1 eV.", "Our list of phases has no other structure of this formula, so none was compared.", "Technetium has no stable isotope, so this crystal is radioactive."], "caution": "Some of these results are doubtful; see the notes after them.", "values": {"formation_energy_eV_per_atom": -0.504, "energy_above_hull_meV_per_atom": 1, "cohesive_energy_eV_per_atom": 5.48, "band_gap_eV": 0.0, "states_at_fermi_level_per_eV_per_atom": 0.54, "unenhanced_sommerfeld_coefficient_mJ_per_K2_per_mol_of_atoms": 1.28, "density_g_per_cm3": 6.37, "volume_Å3_per_atom": 17.35, "magnetic_order": "ferromagnetic", "kind_of_order_is_decided_in_this_method": false, "net_moment_μB_per_formula_unit": 0.22, "dimensions_of_bonding": 3, "is_polar": false, "nearest_neighbours_Å": {"Tc–B": 2.14, "Tc–Al": 2.58, "La–B": 2.85}, "neighbours": {"La": "2 B at 2.85 Å (180° apart), 8 Al at 3.33 Å and 8 Tc at 3.56 Å", "Tc": "2 B at 2.14 Å (180° apart), 4 Al at 2.58 Å, 4 Tc at 3.02 Å and 4 La at 3.56 Å", "Al": "4 Tc at 2.58 Å, 2 Al at 2.82 and 2.88 Å, 4 La at 3.33 Å and 4 B at 3.35 Å", "B": "4 Tc at 2.14 Å and 2 La at 2.85 Å [BTc₄La₂ octahedron]"}, "lowest_mixture_of_other_formulas": [{"formula": "Tc2Al", "space_group": "I4/mmm", "share_of_atoms": 0.5, "formation_energy_eV_per_atom": -0.46, "structure_is_from": "the Materials Project"}, {"formula": "LaB4", "space_group": "P4/mbm", "share_of_atoms": 0.208, "formation_energy_eV_per_atom": -0.623, "structure_is_from": "the Materials Project"}, {"formula": "LaAl", "space_group": "Cmcm", "share_of_atoms": 0.167, "formation_energy_eV_per_atom": -0.466, "structure_is_from": "the Materials Project"}, {"formula": "LaAl2", "space_group": "Fd-3m", "share_of_atoms": 0.125, "formation_energy_eV_per_atom": -0.541, "structure_is_from": "the Materials Project"}], "energy_above_that_mixture_meV_per_atom": 1}, "structure": {"cell": {"a": 4.275, "c": 5.696}, "sites": [["La", "1a", 0, 0, 0], ["Tc", "2e", 0, 0.5, 0.5], ["Al", "2h", 0.5, 0.5, 0.2471], ["B", "1b", 0, 0, 0.5]], "relaxed_in": "r²SCAN", "before_relaxation": {"source": "a calculated one from the Alexandria database", "space_group": "P4/mmm", "cell": {"a": 4.289, "c": 5.69}, "sites": [["La", "1a", 0, 0, 0], ["Tc", "2e", 0, 0.5, 0.5], ["Al", "2h", 0.5, 0.5, 0.2434], ["B", "1b", 0, 0, 0.5]]}}, "notes_on_the_results": {"notes": ["The formation energy is relative to double hcp La, hcp Tc, fcc Al and α-rhombohedral B.", "The magnetic order is undecided, since the lowest states are too close to rank with confidence. DFT often gives a metal weak moments that the real one lacks, so this one's may not be real."]}, "run_times": {"relaxation_and_ground_state": ["The learned potential PET-MAD, first guess at the structure, which DFT may not use (6 atoms): 18 s on 4 vCPUs (AMD EPYC).", "r²SCAN single point, 12 runs: from 5 s (6 atoms, 294 k-points, light settings) to 28 s (12 atoms, 147 k-points, spin-polarised, light settings) on 4 vCPUs (Intel Xeon), summing to 3.1 min.", "r²SCAN relaxation, 2 runs (6 atoms, 360 k-points, spin-polarised, 5 steps): 8 to 11 s each on 16 vCPUs (Intel Xeon).", "r²SCAN single point with band energies (6 atoms, 768 k-points, bands at 207 k-points, spin-polarised): 17 s on 16 vCPUs (Intel Xeon).", "Together these used 23 vCPU-minutes."]}}